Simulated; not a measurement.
{"formula": "Sc2ZrN2", "space_group": "Immm", "property": "Bader charges", "method": {"name": "r²SCAN, with Bader's analysis of the density", "program": "our DFT code", "known_error": "In our tests on over 100 crystals, our DFT code's and VASP's mean charges of an element differed by 0.01 e in the median, and by about 0.3 e at most, in perchlorates, where our DFT code's match a calculation with all the electrons."}, "notes": ["A Bader charge is not an oxidation state: in a salt it's usually smaller, and in an alloy it also counts how the atoms share the space.", "Our own script averages the atoms' charges, and gives any maximum of the density on a bond between two like atoms of a non-metal or metalloid to those atoms.", "Electrons between the atoms, as in an electride, count as an atom's unless the density has a maximum there."], "values": {"mean_charges_e": {"Sc": 1.56, "Zr": 0.92, "N": -2.02}, "mean_basin_volumes_Å3": {"Sc": 10.9, "Zr": 21.0, "N": 14.1}}, "structure": {"cell": {"a": 3.223, "b": 4.477, "c": 9.833}, "sites": [["Sc", "4i", 0, 0, 0.3174], ["Zr", "2a", 0, 0, 0], ["N", "4j", 0.5, 0, 0.1652]], "relaxed_in": "r²SCAN", "starting_structure": "a calculated one from the Alexandria database"}, "ground_state": {"method": "r²SCAN", "program": "our DFT code", "energy_above_hull_meV_per_atom": 68, "magnetic_order": "none"}, "run_times": {"this_property": ["Our DFT code, r²SCAN single point with Bader charges (5 atoms, 1,125 k-points): 12 s on 4 vCPUs (AMD EPYC)."]}}